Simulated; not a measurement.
{"formula": "Pd14AuSb", "space_group": "Amm2", "property": "Bader charges", "method": {"name": "r²SCAN, with Bader's analysis of the density", "program": "our DFT code", "known_error": "In our tests on over 100 crystals, our DFT code's and VASP's mean charges of an element differed by 0.01 e in the median, and by about 0.3 e at most, in perchlorates, where our DFT code's match a calculation with all the electrons."}, "notes": ["Sites are numbered by element in the order of the structure's list, and are given only where an element's atoms differ by 0.05 e or more.", "A Bader charge is not an oxidation state: in a salt it's usually smaller, and in an alloy it also counts how the atoms share the space.", "Our own script averages the atoms' charges, and gives any maximum of the density on a bond between two like atoms of a non-metal or metalloid to those atoms.", "Electrons between the atoms, as in an electride, count as an atom's unless the density has a maximum there.", "The values leave out spin–orbit coupling."], "caution": "The crystal's structure or ground state is in some doubt; see the notes after the results.", "structure": {"cell": {"a": 9.12, "b": 5.673, "c": 9.544}, "sites": [["Pd", "2a", 0, 0, 0], ["Pd", "2a", 0, 0, 0.499], ["Pd", "4c", 0.2458, 0, 0.1711], ["Pd", "4c", 0.2485, 0, 0.6708], ["Pd", "4d", 0, 0.2494, 0.7494], ["Pd", "4e", 0.5, 0.249, 0.0928], ["Pd", "8f", 0.2489, 0.2482, 0.9213], ["Au", "2b", 0.5, 0, 0.3419], ["Sb", "2b", 0.5, 0, 0.8419]], "relaxed_in": "r²SCAN", "starting_structure": "a calculated one from the Alexandria database"}, "values": {"mean_charges_e": {"Pd": -0.04, "Au": -0.24, "Sb": 0.78}, "charges_of_unlike_sites_e": {"Pd1": -0.01, "Pd2": -0.03, "Pd3": -0.01, "Pd4": -0.05, "Pd5": -0.01, "Pd6": -0.09, "Pd7": -0.05}, "mean_basin_volumes_Å3": {"Pd": 15.3, "Au": 17.1, "Sb": 16.1}}, "ground_state": {"method": "r²SCAN", "program": "our DFT code", "energy_above_hull_meV_per_atom": 47, "magnetic_order": "ferromagnetic", "kind_of_order_is_decided_in_this_method": false}, "notes_on_the_results": {"notes": ["The remaining notes are on the crystal's structure and ground state.", "The magnetic order is undecided, since the lowest states are too close to rank with confidence. DFT often gives a metal weak moments that the real one lacks, so this one's may not be real."]}, "run_times": {"this_property": ["Our DFT code, r²SCAN single point with Bader charges (16 atoms, 960 k-points, spin-polarised): 2.1 min on 16 vCPUs (AMD EPYC)."]}}